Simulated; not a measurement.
{"title": "Selective deposition: binding and first reactions of BuCHCH₂ [1-hexene] on bare W(110)", "notation": "A star marks what is bound to the surface.", "series": [{"series": "Selective deposition: BuCHCH₂ [1-hexene] on each surface", "what_changes": "the surface"}, {"series": "Selective deposition: each inhibitor on bare W(110)", "what_changes": "the inhibitor"}], "method": {"slab": "The slab was cut from the bulk crystal, with 4 atomic layers. The lowest 2 are held at the bulk's places. For this record DFT relaxed all but the 32 held atoms of the slab's 64 (W₆₄), in a periodic cell of 10.95 by 10.95 Å at 109° (1.13 nm²) that is 27.5 Å high.", "dft": "Plane-wave PAW DFT, with a cutoff of 510 eV (around which the plane waves fade out), a 3×3 mesh of k-points centred on Γ, Gaussian smearing of 0.2 eV and a dipole correction. Each gas is one molecule in a box, at the same cutoff. Structures were converged on r²SCAN+rVV10's own forces, to 0.03 eV/Å unless a doubt says otherwise, by our optimiser, in which a learned potential only chooses the next point. Each energy is then a single point with a search for lower electronic states, magnetic ones included. The values in optB88-vdW, rev-vdW-DF2 and RPBE are such single points on r²SCAN+rVV10's structures, and not those methods' own minima or saddles. RPBE has no dispersion term, so can put a state that dispersion binds, as it does a large adsorbed molecule, far too high.", "search_for_poses": "Poses of the whole molecule were proposed by the learned potential PET-MAD-S 1.6.0 and another learned potential, from 240 starts and by brief heating. DFT relaxed 6 of the lowest. The bound state is the lowest that stayed whole, of those and of the reactions' own starts, and a lower one may exist.", "search_for_reactions": "The sorts of reaction were chosen by rule, from the molecule's groups and the face's sites. Each was searched with the potential PET-MAD (PET-MAD-S 1.6, learned from r²SCAN without spin), with D3(BJ) added, from many docked starts at a few sites of each kind and from the lowest poses, by climbing from half-made bonds and by driving them. DFT followed the likeliest paths of the likeliest sorts, going by their tops and by how firmly their products are held. A product is its own path's, and a lower one may lie at another site. A saddle has a negative curvature in DFT, and was followed down on both sides. No barrier was searched for between the gas, the bound state and a path's own start. A lower path, or another reaction altogether, may exist.", "warnings": "The optimiser's points go through the program's interface for dynamics, which can warn of a trajectory's energy whenever the search jumps to an unrelated structure. A real change of electronic state at a given structure shows against its single point, and is then listed as a doubt.", "states": "All of these are r²SCAN+rVV10's, unless a key names another method. An atom's number is its place in the cell, and a bonded neighbour is any atom within about 1.3 times the sum of the covalent radii, which at a saddle can be a mere contact. Energies count from the surface before the step, with any arriving gas far away. An imaginary wavenumber is from DFT's curvature along a direction that the optimiser's model gave, so its size is a lower limit. Where a molecule has no bound empty level, its LUMO is a state of its box. A d band's centre is taken from 10 eV below the Fermi level to 5 eV above. The dipole is the whole cell's, and is positive where its positive end is on top. Lists of vibrations hold the other atoms still, and so can give a smaller imaginary one. Positions are those of the molecule and the atoms that hold it, with the vacuum along +z."}, "known_errors": ["This method's transition states missed our check against measurements: r²SCAN+rVV10 put 18 of 19, mostly of small molecules on silicon and metals, lower against the gas than experiments do, and was off by 0.38 eV on average (76% of their mean size, or 3.7 decades in a rate at 250 °C), and rev-vdW-DF2 by 0.30 eV (59%). A second check judged r²SCAN+rVV10's mean errors by pass marks that we fixed beforehand. Its measurements are mostly of small molecules, and its desorptions mostly of weakly bound ones, near 200 K. The 55 free-energy barriers to desorption from metals were 22% off, mostly too high, which passes, but is no better than guessing one value for all (rev-vdW-DF2 was 30% off, mostly too low, and misses). Without Au and Ag r²SCAN+rVV10's error is 32%, which would miss. The 31 on bare oxides and graphite were 18% off, which passes (rev-vdW-DF2 was 29% off, and misses). The 20 prefactors of desorption were 1.5 decades off, mostly too high, which only just passes, but is no better than guessing one value for all. The 16 free-energy barriers to a first reaction on metals were 26% off, mostly too low, which misses (rev-vdW-DF2 was 26% off, mostly too low, and misses). The 14 free-energy barriers to a layer's decomposition on metals were 51% off, mostly too high, which misses, and is no better than guessing one value for all (rev-vdW-DF2 was 50% off, and misses). The worst was four times too high, in a perfect layer that left its fragments no free site, and 3 more layers gave no value. The 10 chances that a precursor reacts at a collision were 4.2 decades off, too high in 8, which misses, and is no better than guessing one value for all (rev-vdW-DF2 was 4.0 decades off, too high in 8, and misses). About half of those references are our estimates from the dose that saturates a face, whereas the calculation is for its best site. The 12 chances that H₂ or CH₄ reacts at a collision with a metal were 1.6 decades off, too high in 12, which passes (rev-vdW-DF2 was 1.0 decades off, too high in 10, and passes). The 43 full layers' densities were 27% off, which misses. On metals the outcome was right for 42 of 43 molecules that react on heating, and 18 of 27 that leave whole, which misses. Another 5 of its slowest cases hadn't ended. No rate was checked for a precursor of Mo, Ru or Hf, on a native oxide, or for any precursor on a layer.", "In r²SCAN+rVV10, 39 bound states moved by 0.02 eV on average (1% of the binding), and by 0.2 eV at most. The tops of 34 fastest reactions moved by 0.11 eV (11% of the barrier): four were lower by 0.1 to 0.5 eV, and three were higher, the worst by 0.8 and 1.2 eV. Once a slower reaction's top fell by 0.5 eV, which made it the fastest. Both searches share their potentials and their rules for sites, so they can miss the same path.", "Outside the rates, energies are electronic ones, extrapolated to no smearing, with no zero-point, thermal or entropy terms and no spin–orbit coupling. They hold for this slab and coverage, and the slab's size wasn't varied for this case.", "The face is one ideal slab, without steps, defects or impurities other than any that its description names, and it carries one such molecule in each cell.", "These are calculated steps on ideal slabs, and no forecast of whether or where a film grows, even where the methods agree. A rule that we built on such steps called 22 of 50 published cases of selective deposition rightly (44%), where always saying “no selectivity” gets 25."], "binding": {"value": {"quantity": "adsorption energy, which is negative where it binds. With its sign turned it's the barrier to desorption, if none lies in the way of adsorption", "eV": {"r²SCAN+rVV10": -2.5, "optB88-vdW": -1.96, "rev-vdW-DF2": -2.09, "RPBE": -0.64}, "agreement": "The slab's 3 methods with dispersion agree on the sign, and span 0.54 eV, or 22% of r²SCAN+rVV10's value. RPBE, without dispersion, has the same sign as r²SCAN+rVV10."}, "relaxed_poses_above_the_lowest_in_r²SCAN+rVV10_eV": "0.00, 0.00, 0.08, 0.08, 0.10, 0.21. These are the relaxations' own energies, before any search for a lower magnetic state.", "held_by": "5 bonds between its C and the face's W and 1 bond between its H and the face's W", "shortest_distances_Å": {"its C to the face's W": 2.17, "its H to the face's W": 2.0}, "its_most_stretched_bond": "C–C, by 14%", "states": {"the surface alone": {"bonded_neighbours_Å": {"W49": "10 W at 2.68 to 3.16", "W64": "10 W at 2.68 to 3.16"}, "bader_charges_e": {"W49": -0.06, "W64": -0.06}, "work_function_eV": 4.99, "d_band_centres_from_the_fermi_level_eV": {"W49": -0.2, "W64": -0.2}, "dipole_e_Å": 0.06}, "the free molecule": {"bonded_neighbours_Å": {"C65": "H71 1.08, H72 1.08, C66 1.33", "C66": "H73 1.09, C65 1.33, C67 1.49"}, "bader_charges_e": {"C65": -0.05, "C66": -0.03}, "homo_lumo_gap_eV": {"r²SCAN+rVV10": 5.89}}, "the bound molecule": {"bonded_neighbours_Å": {"W49": "C66 2.17, C65 2.42, 10 W at 2.71 to 3.17", "W64": "H71 2.00, C65 2.35, 10 W at 2.69 to 3.17", "C65": "H72 1.10, H71 1.16, C66 1.52, W64 2.35, W49 2.42, W52 2.44", "C66": "H73 1.14, C65 1.52, C67 1.53, W49 2.17, W61 2.52"}, "bader_charges_e": {"W49": 0.33, "W64": 0.14, "C65": -0.52, "C66": -0.36, "sum over the atoms from the gas": -0.92}, "work_function_eV": 4.15, "dipole_e_Å": 0.58}}, "vibrations": {"method": "r²SCAN+rVV10, harmonic, with imaginary wavenumbers written as negative", "moving_atoms": "C6H12", "zero_point_energy_less_the_reactants_eV": -0.1, "wavenumbers_per_cm": [3093, 3066, 3033, 3022, 3008, 2996, 2977, 2962, 2932, 2723, 2455, 2269, 1486, 1485, 1465, 1460, 1437, 1424, 1395, 1376, 1358, 1324, 1308, 1291, 1243, 1193, 1138, 1114, 1094, 1081, 1061, 1042, 1012, 954, 922, 894, 825, 800, 699, 659, 536, 474, 413, 348, 333, 291, 261, 243, 177, 118, 108, 102, 57, 36]}, "positions_Å": "W49 3.62 5.16 12.70; W52 4.56 2.60 12.68; W61 0.88 5.21 12.71; W64 1.81 2.55 12.64; C65 3.06 3.50 14.38; C66 2.54 4.92 14.58; C67 3.07 5.68 15.79; C68 2.60 7.12 15.92; C69 1.13 7.31 16.26; C70 0.79 8.76 16.57; H71 2.17 2.78 14.59; H72 3.81 3.17 15.10; H73 1.41 4.86 14.70; H74 2.78 5.14 16.71; H75 4.16 5.66 15.75; H76 2.84 7.68 14.98; H77 3.22 7.63 16.67; H78 0.88 6.67 17.12; H79 0.51 6.96 15.43; H80 1.34 9.11 17.45; H81 1.05 9.41 15.73; H82 -0.28 8.89 16.77"}, "reactions": [{"sort": "scission of one of its C–H bonds", "equation": "BuCHCH₂ → C₆H₁₁* + H*, by C–H scission", "reacting_bonds": {"where_the_path's_search_began": "at a C bonded to two C and two H, over one W atom", "bonds_to_break": ["C67–H74"], "pairs_that_the_search_drew_together": ["H74–W56", "C67–W56"]}, "outcome": "One saddle was found on the path.", "values": [{"quantity": "barrier, from the bound molecule to the highest saddle", "eV": {"r²SCAN+rVV10": 0.28, "optB88-vdW": 0.35, "rev-vdW-DF2": 0.28, "RPBE": 0.41}, "agreement": "The slab's 3 methods with dispersion span 0.07 eV, or 25% of r²SCAN+rVV10's value."}, {"quantity": "energy of the highest saddle, from the reactants apart", "eV": {"r²SCAN+rVV10": -2.22, "optB88-vdW": -1.61, "rev-vdW-DF2": -1.81, "RPBE": -0.23}, "agreement": "The slab's 3 methods with dispersion agree on the sign, and span 0.61 eV, or 27% of r²SCAN+rVV10's value. RPBE, without dispersion, has the same sign as r²SCAN+rVV10."}, {"quantity": "reaction energy with all the products on the surface, from the reactants apart", "eV": {"r²SCAN+rVV10": -2.88, "optB88-vdW": -2.2, "rev-vdW-DF2": -2.4, "RPBE": -0.77}, "agreement": "The slab's 3 methods with dispersion agree on the sign, and span 0.68 eV, or 24% of r²SCAN+rVV10's value. RPBE, without dispersion, has the same sign as r²SCAN+rVV10."}], "states": [{"state": "the path's start", "is": "a minimum", "energy_eV": -2.46, "lengths_Å": {"C67–H74": 1.16, "H74–W56": 2.01, "C67–W56": 2.56}, "bonded_neighbours_Å": {"W56": "H74 2.01, C66 2.37, C67 2.56, 10 W at 2.74 to 3.19", "C67": "H75 1.09, H74 1.16, C66 1.52, C68 1.53, W56 2.56", "H74": "C67 1.16, W56 2.01"}, "bader_charges_e": {"W56": 0.23, "C67": -0.01, "H74": -0.08, "sum over the atoms from the gas": -0.88}, "work_function_eV": 4.06, "dipole_e_Å": 0.64, "other_bonds_since_the_reactants": "W49–C65, W52–C66, W52–H73, W53–C65, W53–C66 and W56–C66 formed"}, {"state": "the saddle", "is": "a saddle", "energy_eV": -2.22, "lengths_Å": {"C67–H74": 1.55, "H74–W56": 1.8, "C67–W56": 2.37}, "imaginary_wavenumber_per_cm": 966, "bonded_neighbours_Å": {"W56": "H74 1.80, C66 2.35, C67 2.37, 10 W at 2.74 to 3.20", "C67": "H75 1.09, C66 1.47, C68 1.52, W56 2.37", "H74": "W56 1.80"}, "bader_charges_e": {"W56": 0.35, "C67": -0.12, "H74": -0.18, "sum over the atoms from the gas": -1.03}, "work_function_eV": 3.99, "dipole_e_Å": 0.68, "other_bonds_since_the_reactants": "W49–C65, W52–C66, W52–H73, W53–C65, W53–C66 and W56–C66 formed"}, {"state": "the path's end", "is": "a minimum", "energy_eV": -2.88, "lengths_Å": {"C67–H74": 2.56, "H74–W56": 2.04, "C67–W56": 2.25}, "bonded_neighbours_Å": {"W56": "H74 2.04, C67 2.25, C66 2.39, 10 W at 2.72 to 3.21", "C67": "H75 1.09, C66 1.46, C68 1.52, W56 2.25", "H74": "W60 1.90, W57 1.98, W56 2.04"}, "bader_charges_e": {"W56": 0.48, "C67": -0.21, "H74": -0.49, "sum over the atoms from the gas": -1.48}, "work_function_eV": 4.14, "dipole_e_Å": 0.58, "other_bonds_since_the_reactants": "W49–C65, W52–C66, W52–H73, W53–C65, W56–C66, W57–H74 and W60–H74 formed"}], "vibrations_at_its_top": {"method": "r²SCAN+rVV10, harmonic, with imaginary wavenumbers written as negative", "moving_atoms": "C6H12", "zero_point_energy_less_the_reactants_eV": -0.25, "wavenumbers_per_cm": [3096, 3082, 3066, 3029, 3019, 3011, 2994, 2949, 2779, 2631, 2336, 1825, 1488, 1486, 1444, 1411, 1397, 1374, 1369, 1340, 1294, 1282, 1255, 1234, 1197, 1144, 1116, 1085, 1069, 1066, 1060, 1010, 994, 914, 898, 842, 704, 601, 525, 490, 472, 457, 430, 355, 341, 255, 234, 206, 168, 122, 111, 64, 40, -969]}, "positions_Å": {"the saddle": "W49 3.66 5.20 12.73; W52 4.54 2.53 12.62; W53 6.39 5.20 12.69; W56 7.28 2.60 12.76; C65 5.34 4.73 14.55; C66 5.79 3.29 14.44; C67 6.96 2.71 15.11; C68 6.76 1.41 15.86; C69 7.98 0.52 15.99; C70 7.72 -0.75 16.78; H71 4.24 4.76 14.78; H72 5.80 5.33 15.34; H73 4.89 2.59 14.61; H74 8.25 2.46 14.27; H75 7.53 3.45 15.67; H76 5.95 0.83 15.38; H77 6.40 1.66 16.87; H78 8.83 1.08 16.40; H79 8.32 0.22 14.97; H80 7.43 -0.52 17.80; H81 6.91 -1.32 16.32; H82 8.60 -1.39 16.81", "the path's end": "W49 3.65 5.21 12.72; W52 4.53 2.53 12.60; W53 6.36 5.20 12.69; W56 7.27 2.56 12.81; W57 9.12 5.18 12.64; W60 10.06 2.58 12.64; C65 5.29 4.71 14.55; C66 5.68 3.26 14.45; C67 6.84 2.59 15.02; C68 6.61 1.29 15.77; C69 7.83 0.40 15.90; C70 7.57 -0.90 16.63; H71 4.18 4.79 14.78; H72 5.77 5.30 15.33; H73 4.74 2.60 14.58; H74 8.82 3.54 13.70; H75 7.52 3.26 15.55; H76 5.80 0.72 15.28; H77 6.25 1.52 16.78; H78 8.66 0.96 16.35; H79 8.22 0.15 14.88; H80 7.25 -0.71 17.66; H81 6.77 -1.46 16.13; H82 8.46 -1.52 16.66"}}], "rates": {"about": "Rates are by transition-state theory, from each named method's energies on r²SCAN+rVV10's structures, with a value for each temperature. The spread is the range of the methods' logarithms. rev-vdW-DF2 and optB88-vdW are close kin, so their agreement shows little. Gases are ideal, with their translation, rigid rotation, symmetry number and spin. Calculated vibrations are r²SCAN+rVV10's harmonic ones, of the whole molecule and of the surface's light atoms that it engages. A small imaginary one counts as real, and any under 50 cm⁻¹ is raised to that. Every site is taken to cover 0.2 nm², to match the calculated one, to ignore its neighbours and to trap each molecule that strikes it while it's empty. Desorption follows from that by detailed balance. “At once” marks a constant over kT/h, about 10¹³ s⁻¹, where this theory fails and no spread is given. A reaction's rate is how fast an unreacted site is converted for good, if that were its only reaction. A product can fall back until its by-product leaves, or until a further step uses it up, which is assumed to take a second. Only the time that a site spends unreacted is counted, so a rate can exceed that step's. An H atom that splits off an arriving molecule on a metal is assumed not to return. The rate includes the wait for a molecule, so it can't exceed the collisions, and methods that all reach that limit may still differ on the barrier. Tunnelling, other conformers and a weakly bound molecule's free gliding are left out, so the spread isn't the whole error. These are single steps on an ideal face, and not rates of growth.", "celsius": [150, 250, 350, 450], "gas_pressure_Pa": 10, "log10_collisions_with_a_site_per_second": [4.4, 4.4, 4.4, 4.3], "the_whole_molecule": {"vibrations": "calculated", "entropy_of_adsorption_J_per_mol_K_at_250_C_and_1_bar": -211, "desorption": {"log10_prefactor_per_second_at_250_C": 19.2, "arrhenius_activation_energy_eV_at_250_C": {"r²SCAN+rVV10": 2.56, "rev-vdW-DF2": 2.15, "optB88-vdW": 2.02}, "log10_rate_constant_per_second": {"r²SCAN+rVV10": [-11.3, -5.4, -1.5, 1.3], "rev-vdW-DF2": [-6.4, -1.5, 1.8, 4.2], "optB88-vdW": [-4.8, -0.2, 2.9, 5.1], "spread": [6.5, 5.2, 4.4, 3.8]}}, "log10_share_of_sites_taken_if_it_did_not_react": {"r²SCAN+rVV10": [0.0, 0.0, 0.0, 0.0], "rev-vdW-DF2": [0.0, 0.0, 0.0, -0.2], "optB88-vdW": [0.0, 0.0, 0.0, -0.8], "spread": [0.0, 0.0, 0.0, 0.8]}}, "reactions": [{"equation": "BuCHCH₂ → C₆H₁₁* + H*, by C–H scission", "note": "By r²SCAN+rVV10 at 350 °C its H could return within a second, so its rate holds only if that H is carried off.", "vibrations": "calculated", "over_its_transition_state_from_the_bound_molecule": {"log10_prefactor_per_second_at_250_C": 13.1, "arrhenius_activation_energy_eV_at_250_C": {"r²SCAN+rVV10": 0.18, "rev-vdW-DF2": 0.17, "optB88-vdW": 0.25}, "log10_rate_constant_per_second": {"r²SCAN+rVV10": [11.0, 11.4, 11.7, 11.9], "rev-vdW-DF2": [11.1, 11.5, 11.7, 12.0], "optB88-vdW": [10.2, 10.7, 11.1, 11.4], "spread": [0.9, 0.8, 0.6, 0.6]}}, "log10_reverse_rate_constant_per_second": {"r²SCAN+rVV10": [5.3, 6.9, 7.9, 8.7], "rev-vdW-DF2": [6.3, 7.7, 8.6, 9.3], "optB88-vdW": [6.2, 7.6, 8.5, 9.2], "spread": [1.0, 0.8, 0.7, 0.6]}, "log10_chance_that_a_colliding_molecule_reacts_before_it_leaves": {"r²SCAN+rVV10": [0.0, 0.0, 0.0, 0.0], "rev-vdW-DF2": [0.0, 0.0, 0.0, 0.0], "optB88-vdW": [0.0, 0.0, 0.0, 0.0], "spread": [0.0, 0.0, 0.0, 0.0]}, "log10_rate_per_site_per_second": {"r²SCAN+rVV10": [4.4, 4.4, 4.4, 4.3], "rev-vdW-DF2": [4.4, 4.4, 4.4, 4.3], "optB88-vdW": [4.4, 4.4, 4.4, 4.3], "spread": [0.0, 0.0, 0.0, 0.0]}}]}, "run_times": ["placing of the adsorbate's starts, by geometry alone: 6 s on 4 vCPUs (AMD EPYC).", "relaxations with a learned potential, and not DFT, 2 runs (82 atoms): 2 to 48 s each on one shared H100.", "anneals by molecular dynamics, and relaxations with a learned potential, and not DFT, 2 runs (82 atoms): 39 to 97 s each on one shared H100.", "search for poses with the learned potential PET-MAD-S 1.6.0 and D3 (82 atoms): 822 s on 16 vCPUs (AMD EPYC).", "r²SCAN+rVV10 relaxation, with the learned potential PET-MAD choosing the steps, 8 runs (64 to 82 atoms): 89 to 226 s each on 16 vCPUs (AMD EPYC, Intel Xeon).", "r²SCAN+rVV10 single point, with a search for lower electronic states, 6 runs (64 to 82 atoms): 486 to 1,770 s each on 16 vCPUs (AMD EPYC, Intel Xeon).", "r²SCAN+rVV10 relaxation of a molecule in the DFT code, with the learned potential PET-MAD choosing the steps (18 atoms): 25 s on 8 vCPUs (AMD EPYC).", "r²SCAN+rVV10 single point of a molecule in the DFT code, with a search for lower electronic states (18 atoms): 40 s on 8 vCPUs (AMD EPYC).", "search for the step's paths with the learned potential PET-MAD and D3(BJ) (82 atoms): 2,445 s on 16 vCPUs (AMD EPYC).", "r²SCAN+rVV10 search for saddles and their ends in the DFT code, with the learned potential PET-MAD choosing the steps (82 atoms): 2,808 s on 32 vCPUs (Intel Xeon).", "rev-vdW-DF2 single point of a molecule in the DFT code, with a search for lower electronic states (18 atoms): 18 s on 8 vCPUs (AMD EPYC).", "optB88-vdW single point of a molecule in the DFT code, with a search for lower electronic states (18 atoms): 20 s on 8 vCPUs (AMD EPYC).", "RPBE single point of a molecule in the DFT code, with a search for lower electronic states (18 atoms): 11 s on 8 vCPUs (AMD EPYC).", "rev-vdW-DF2 single point, with a search for lower electronic states, 2 runs (64 to 82 atoms): 253 to 364 s each on 16 vCPUs (AMD EPYC).", "optB88-vdW single point, with a search for lower electronic states, 2 runs (64 to 82 atoms): 310 to 1,076 s each on 16 vCPUs (AMD EPYC, Intel Xeon).", "RPBE single point, with a search for lower electronic states, 2 runs (64 to 82 atoms): 242 to 1,161 s each on 16 vCPUs (AMD EPYC, Intel Xeon).", "rev-vdW-DF2 single points on 3 structures in the DFT code, with a search for lower electronic states (82 atoms): 936 s on 16 vCPUs (AMD EPYC).", "optB88-vdW single points on 3 structures in the DFT code, with a search for lower electronic states (82 atoms): 3,238 s on 16 vCPUs (Intel Xeon).", "RPBE single points on 3 structures in the DFT code, with a search for lower electronic states (82 atoms): 912 s on 16 vCPUs (AMD EPYC).", "r²SCAN+rVV10 force constants by finite differences in the DFT code, 6 runs (82 atoms): 1,961 to 7,090 s each on 16 vCPUs (AMD EPYC, Intel Xeon).", "r²SCAN+rVV10 force constants by finite differences in the DFT code (18 atoms): 407 s on 8 vCPUs (AMD EPYC)."]}